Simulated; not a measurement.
{"formula": "Ba6Pd2P", "space_group": "Pnnm", "property": "relaxed structure and formation energy", "method": {"name": "r²SCAN", "program": "dft", "known_error": "On alloys and other crystals with few anions or none in our tests, it missed measured formation enthalpies by 0.05 eV per atom and volumes by 1.5% on average. Its competing phases and elements may have used any of our builds. Put on one zero, their energies agreed within 0.13 meV per atom in nine of ten, but about one magnetic run in fifty ended in another state."}, "notes": ["A learned potential took the relaxation's first steps, and DFT finished it. No distortion of lower symmetry was looked for, except any that an order of spins or orbitals brings, so the crystal may be unstable against one.", "The hull is built from a list of measured and predicted phases of these elements, in the same method. Most of those were relaxed by a learned potential and then loosely by DFT, which in a few left the potential's cell as it was.", "In our tests the cohesive energies of 22 transition metals missed by 0.4 eV per atom on average, and a compound carries its elements' errors in proportion.", "The states at the Fermi level are averaged over about 0.1 eV.", "A label such as Ba1 counts that element's sites, in the structure's order.", "The formation energy is relative to bcc Ba, fcc Pd (ferromagnetic in r²SCAN, unlike the real metal; the moments lower that metal by about 10 meV per Pd atom) and black P (measured enthalpies usually start from red P or else from white P, which lies higher).", "Our list of phases has no other structure of this formula, so none was compared."], "caution": "Some of these results are doubtful; see the notes after them.", "structure": {"cell": {"a": 7.67, "b": 8.067, "c": 13.487}, "sites": [["Ba", "4g", 0.2199, 0.1671, 0], ["Ba", "8h", 0.2383, 0.6735, 0.1629], ["Pd", "4e", 0, 0, 0.1783], ["P", "2c", 0, 0.5, 0]], "relaxed_in": "r²SCAN", "before_relaxation": {"source": "a calculated one from the Alexandria database", "space_group": "Pnnm", "cell": {"a": 7.635, "b": 8.139, "c": 13.592}, "sites": [["Ba", "4g", 0.2205, 0.1677, 0], ["Ba", "8h", 0.2393, 0.6712, 0.1629], ["Pd", "4e", 0, 0, 0.177], ["P", "2c", 0, 0.5, 0]]}}, "values": {"formation_energy_eV_per_atom": -0.595, "energy_above_hull_meV_per_atom": 54, "cohesive_energy_eV_per_atom": 3.24, "band_gap_eV": 0.0, "states_at_fermi_level_per_eV_per_atom": 0.53, "unenhanced_sommerfeld_coefficient_mJ_per_K2_per_mol_of_atoms": 1.24, "density_g_per_cm3": 4.25, "volume_Å3_per_atom": 46.36, "magnetic_order": "ferromagnetic", "kind_of_order_is_decided_in_this_method": false, "net_moment_μB_per_formula_unit": 0.84, "dimensions_of_bonding": 3, "is_polar": false, "nearest_neighbours_Å": {"Ba–P": 3.17, "Ba–Pd": 3.21}, "neighbours": {"Ba1": "1 P at 3.17 Å and 2 Pd at 3.23 Å", "Ba2": "1 P at 3.18 Å and 2 Pd at 3.21 and 3.25 Å", "Pd": "6 Ba (2 at 3.21, 2 at 3.23 and 2 at 3.25 Å) [octahedron, angles 84 to 98°]", "P": "6 Ba (2 at 3.17 and 4 at 3.18 Å) [PBa₆ octahedron, angles 86 to 94°]"}, "lowest_mixture_of_other_formulas": [{"formula": "Ba2Pd", "space_group": "R3m", "share_of_atoms": 0.542, "formation_energy_eV_per_atom": -0.452, "structure_is_from": "OQMD"}, {"formula": "Ba3P2", "space_group": "I-42d", "share_of_atoms": 0.278, "formation_energy_eV_per_atom": -1.243, "structure_is_from": "the Materials Project"}, {"formula": "Ba10Pd3", "space_group": "C2", "share_of_atoms": 0.181, "formation_energy_eV_per_atom": -0.328, "structure_is_from": "our own calculations"}], "energy_above_that_mixture_meV_per_atom": 54}, "notes_on_the_results": {"notes": ["The magnetic order is undecided, since a rougher run with opposed spins, which are slight within the atomic spheres, ended near or below parallel spins and wasn't followed up. DFT often gives a metal weak moments that the real one lacks, so this one's may not be real."]}, "run_times": {"relaxation_and_ground_state": ["The learned potential PET-MAD, first guess at the structure, which DFT may not use (18 atoms): 14 s on 4 vCPUs (Intel Xeon).", "r²SCAN single point, 2 runs (18 atoms): 16 s (48 k-points, light settings) and 49 s (18 k-points, spin-polarised) on 4 vCPUs (AMD EPYC).", "r²SCAN single point, 9 runs (spin-polarised, light settings): from 20 s (18 atoms, 48 k-points) to 3.4 min (36 atoms, 24 k-points) on 16 vCPUs (AMD EPYC), summing to 12 min.", "r²SCAN relaxation, 4 runs (18 atoms): from 21 s (48 k-points, 5 steps) to 76 s (75 k-points, spin-polarised, 6 steps) on 16 vCPUs (AMD EPYC), summing to 3.3 min.", "r²SCAN single point with band energies (18 atoms, 120 k-points, bands at 80 k-points, spin-polarised): 98 s on 16 vCPUs (AMD EPYC).", "Together these used 4.6 vCPU-hours."]}}